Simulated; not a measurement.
{"formula": "SbP3O9", "space_group": "Cc", "property": "piezoelectric response", "method": {"name": "r²SCAN, from the Berry phases and stresses of strained cells, the Born charges and the vibrations at Γ, at 0 K", "program": "dft", "known_error": "In our tests of r²SCAN on three crystals like wurtzite, d₃₃ was 2 to 20% from the measured one, and a soft crystal's coefficients, or those whose electrons' and atoms' parts largely cancel, can be much further off."}, "notes": ["The coefficients are the independent ones of one domain, in Voigt's notation, with x along a and y in the plane of a and b. e is for a held strain, and d for a free crystal. Both change sign in the inverted crystal.", "The values leave out spin–orbit coupling.", "The remaining notes are on the crystal's structure and ground state.", "The gap in r²SCAN is typically 20 to 30% too narrow, by our tests."], "caution": "The crystal's structure or ground state is in some doubt; see the notes after the results.", "values": {"largest_longitudinal_e_C_per_m2": 0.84, "largest_longitudinal_d_pC_per_N": 10.7, "largest_shear_d_pC_per_N": 17.8, "size_of_hydrostatic_d_pC_per_N": 14.3, "largest_longitudinal_g_mV_m_per_N": 114, "largest_thickness_coupling_k2_percent": 8.5, "largest_shear_thickness_coupling_k2_percent": null, "largest_clamped_film_e31f_C_per_m2": 0.59, "largest_harvesting_figure_GPa": 3.5, "e_C_per_m2": {"e11": 0.39, "e12": 0.57, "e13": 0.49, "e15": -0.37, "e24": 0.09, "e26": 0.09, "e31": -0.08, "e32": -0.04, "e33": -0.46, "e35": 0.11}, "d_pC_per_N": {"d11": -0.8, "d12": 12.1, "d13": 2.6, "d15": -16.5, "d24": 2.9, "d26": 3.0, "d31": 1.2, "d32": 2.4, "d33": -7.0, "d35": 5.1}, "elastic_constants_GPa": {"C11": 83.1, "C12": 24.1, "C13": 29.9, "C22": 55.6, "C23": 36.7, "C33": 91.2, "C44": 20.2, "C55": 32.2, "C66": 19.8, "C15": -5.3, "C25": 10.9, "C35": 10.2, "C46": 10.5}}, "structure": {"cell": {"a": 13.938, "b": 6.595, "c": 10.267, "beta": 124.76}, "sites": [["Sb", "4a", 0, 0.2667, 0], ["P", "4a", 0.17, 0.1424, 0.8796], ["P", "4a", 0.2449, 0.4263, 0.736], ["P", "4a", 0.3437, 0.0611, 0.6758], ["O", "4a", 0.0614, 0.2432, 0.8481], ["O", "4a", 0.1601, 0.0357, 0.2872], ["O", "4a", 0.1215, 0.5066, 0.1158], ["O", "4a", 0.2504, 0.3171, 0.8776], ["O", "4a", 0.2647, 0.2514, 0.6465], ["O", "4a", 0.248, 0.1035, 0.0682], ["O", "4a", 0.3408, 0.5755, 0.8029], ["O", "4a", 0.402, 0.0038, 0.3461], ["O", "4a", 0.42, 0.1045, 0.6219]], "relaxed_in": "r²SCAN", "starting_structure": "a calculated one from the Alexandria database"}, "ground_state": {"method": "r²SCAN", "program": "dft", "energy_above_hull_meV_per_atom": 0, "magnetic_order": "none"}, "notes_on_the_results": {"notes": ["The longitudinal e is largest in size along (x, y, z) = (−0.69, 0.00, 0.72), at −0.84 C/m². Of that, −0.03 comes from the electrons with the atoms held, and −0.81 from the atoms' shifts.", "A plate's most nearly longitudinal thickness vibration has a coupling k² of up to 8.5%, with the plate's normal along c, which is (x, y, z) = (−0.57, 0.00, 0.82). Along it, the static permittivity with the cell held is 9.7, and the stiffness against stretching is 82 GPa. A shear thickness vibration's k² is too unsure to count as a result, since a small error in the forces would change it by more than a quarter.", "In a film that its substrate holds in the plane, the transverse coefficient e₃₁,f, which is the charge on its faces for a stretch in the plane, is up to 0.59 C/m² in size, with the film's normal along a. With that normal, e₃₁,f is +0.59 C/m² for a stretch along (x, y, z) = (0.00, 1.00, 0.00), against +0.48 for one across that. Of the +0.59, −0.06 comes from the electrons with the atoms held, and +0.65 from the atoms' shifts. The harvesting figure e₃₁,f²/ε is up to 3.5 GPa, with the normal along (x, y, z) = (1.00, 0.00, 0.06), where the film's relative permittivity is 11.3.", "In size, the largest longitudinal d is 10.7 pC/N, along c, which is (x, y, z) = (−0.57, 0.00, 0.82). The largest voltage coefficient g of a plate with electrodes on its faces, which is d over the free crystal's permittivity, both along its normal, is 114 mV m/N, along (x, y, z) = (−0.48, 0.00, 0.88). The largest shear coefficient of any cut is 17.8 pC/N in size, with the field along (x, y, z) = (−0.98, 0.00, 0.20), and the shear in a plane that contains the field. The hydrostatic coefficient, which is the polarisation that an equal pressure on all sides gives, is 14.3 pC/N in size.", "Those oversensitive figures came out as follows: the shear k² 4.8%.", "The remaining notes are on the crystal's structure and ground state.", "The crystal's relaxation moved far from the starting structure."]}, "run_times": {"this_property": ["r²SCAN DFPT Γ-point phonons, permittivity and Born charges with their ground state (26 atoms, 30 k-points, further k-points of its own for the field's response): 76 s on 16 vCPUs (AMD EPYC).", "r²SCAN single point with Berry-phase polarisation, 7 runs (26 atoms, 4×4×4 k-mesh): 53 s to 4.0 min each on 4 vCPUs, summing to 15 min.", "r²SCAN single point with Berry-phase polarisation, 2 runs (26 atoms, 4×4×4 k-mesh): 49 to 82 s each on 16 vCPUs.", "Together these used 1.9 vCPU-hours."]}}